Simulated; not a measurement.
{"formula": "Pd5Pt6Bi", "space_group": "Immm", "property": "relaxed structure and formation energy", "method": {"name": "r²SCAN", "program": "dft", "known_error": "On alloys and other crystals with few anions or none in our tests, it missed measured formation enthalpies by 0.05 eV per atom and volumes by 1.5% on average. Its competing phases and elements may have used any of our builds. Put on one zero, their energies agreed within 0.13 meV per atom in nine of ten, but about one magnetic run in fifty ended in another state."}, "notes": ["A learned potential took the relaxation's first steps, and DFT finished it. No distortion of lower symmetry was looked for, except any that an order of spins or orbitals brings, so the crystal may be unstable against one.", "The values with spin–orbit coupling rest on a further run, with no atom moved. All the others leave it out. In our tests on four compounds of Pb, formation energies lay 0.12 eV per atom below measured enthalpies on average without the coupling, and 0.03 below with it.", "The hull is built from a list of measured and predicted phases of these elements, in the same method. Most of those were relaxed by a learned potential and then loosely by DFT, which in a few left the potential's cell as it was.", "In our tests the cohesive energies of 22 transition metals missed by 0.4 eV per atom on average, and a compound carries its elements' errors in proportion.", "Without spin–orbit coupling, which lowers free atoms of Tl, Pb, Bi and Po, the cohesive energy is too high.", "The states at the Fermi level are averaged over about 0.1 eV.", "A label such as Pd1 counts that element's sites, in the structure's order.", "The formation energy is relative to fcc Pd (ferromagnetic in r²SCAN, unlike the real metal; the moments lower that metal by about 10 meV per Pd atom), fcc Pt and rhombohedral Bi.", "Our list of phases has no other structure of this formula, so none was compared."], "structure": {"cell": {"a": 4.013, "b": 8.132, "c": 11.637}, "sites": [["Pd", "2a", 0, 0, 0], ["Pd", "4i", 0, 0, 0.3348], ["Pd", "4j", 0.5, 0, 0.169], ["Pt", "4h", 0, 0.2652, 0.5], ["Pt", "8l", 0, 0.2449, 0.1694], ["Bi", "2d", 0.5, 0, 0.5]], "relaxed_in": "r²SCAN", "before_relaxation": {"source": "a calculated one from the Alexandria database", "space_group": "Immm", "cell": {"a": 4.043, "b": 8.191, "c": 11.776}, "sites": [["Pd", "2a", 0, 0, 0], ["Pd", "4i", 0, 0, 0.335], ["Pd", "4j", 0.5, 0, 0.1691], ["Pt", "4h", 0, 0.2651, 0.5], ["Pt", "8l", 0, 0.2442, 0.1695], ["Bi", "2d", 0.5, 0, 0.5]]}}, "values": {"formation_energy_eV_per_atom": -0.046, "energy_above_hull_meV_per_atom": 53, "cohesive_energy_eV_per_atom": 4.79, "band_gap_eV": 0.0, "states_at_fermi_level_per_eV_per_atom": 1.35, "unenhanced_sommerfeld_coefficient_mJ_per_K2_per_mol_of_atoms": 3.18, "density_g_per_cm3": 16.72, "volume_Å3_per_atom": 15.82, "magnetic_order": "none", "formation_energy_with_spin_orbit_eV_per_atom": -0.016, "band_gap_with_spin_orbit_eV": 0.0, "states_at_fermi_level_with_spin_orbit_per_eV_per_atom": 1.27, "dimensions_of_bonding": 3, "is_polar": false, "nearest_neighbours_Å": {"Pd–Pt": 2.74, "Pt–Pt": 2.75, "Pd–Bi": 2.78}, "neighbours": {"Pd1": "8 Pt (4 at 2.77 and 4 at 2.80 Å) and 4 Pd at 2.81 Å [cuboctahedron]", "Pd2": "8 Pt (2 at 2.77 and 6 at 2.89 Å), 2 Bi at 2.78 Å and 2 Pd at 2.78 Å [cuboctahedron]", "Pd3": "8 Pt (2 at 2.74, 2 at 2.80 and 4 at 2.83 Å) and 4 Pd (2 at 2.78 and 2 at 2.81 Å) [cuboctahedron]", "Pt1": "6 Pd (2 at 2.74, 2 at 2.77 and 2 at 2.89 Å), 4 Pt at 2.81 Å and 2 Bi at 2.95 Å [cuboctahedron]", "Pt2": "4 Pt (2 at 2.75 and 2 at 2.81 Å), 7 Pd at 2.77 to 2.89 Å and 1 Bi at 2.86 Å [cuboctahedron]", "Bi": "4 Pd at 2.78 Å and 8 Pt (4 at 2.86 and 4 at 2.95 Å) [cuboctahedron]"}, "lowest_mixture_of_other_formulas": [{"formula": "PdPt3", "space_group": "Cmmm", "share_of_atoms": 0.667, "formation_energy_eV_per_atom": -0.03, "structure_is_from": "Alexandria"}, {"formula": "Pd3Bi", "space_group": "Pmma", "share_of_atoms": 0.333, "formation_energy_eV_per_atom": -0.239, "structure_is_from": "the Materials Project"}], "energy_above_that_mixture_meV_per_atom": 53}, "notes_on_the_results": {"notes": ["No lower state came from starting with parallel or opposed spins."]}, "run_times": {"relaxation_and_ground_state": ["The learned potential PET-MAD, first guess at the structure, which DFT may not use (12 atoms): 15 s on 4 vCPUs (AMD EPYC).", "r²SCAN single point, 18 runs (12 atoms): from 29 s (189 k-points, light settings) to 97 s (189 k-points, spin-polarised, light settings) on 4 vCPUs (Intel Xeon), summing to 18 min.", "r²SCAN single point, 3 runs: from 8 s (12 atoms, 540 k-points) to 19 s (24 atoms, 144 k-points, spin-polarised, light settings) on 16 vCPUs (AMD EPYC), summing to 46 s.", "r²SCAN relaxation (12 atoms, 288 k-points, 6 steps): 10 s on 16 vCPUs (AMD EPYC).", "r²SCAN single point with band energies (12 atoms, 288 k-points, bands at 193 k-points): 12 s on 16 vCPUs (AMD EPYC).", "r²SCAN single point with density of states (12 atoms, 128 k-points, 1,024-point k-mesh for the density of states): 15 s on 16 vCPUs (AMD EPYC).", "r²SCAN+SOC single point with density of states (12 atoms, 128 k-points, 1,024-point k-mesh for the density of states): 55 s on 16 vCPUs (Intel Xeon).", "Together these used 1.9 vCPU-hours."]}}